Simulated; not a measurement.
{"formula": "Hf2FeSi", "space_group": "Cmcm", "property": "magnetic ground state among collinear orders", "method": {"name": "r²SCAN", "program": "dft", "known_error": "On metals of V to Ni other than oxides and halides in our tests, it told rightly whether a magnet has a net moment or is an antiferromagnet in 82 of 96, made strong magnets' net moments 14% too large on average, and gave moments to 13 of 22 that have no magnetic order. Its competing phases and elements may have used any of our builds. Put on one zero, their energies agreed within 0.13 meV per atom in nine of ten, but about one magnetic run in fifty ended in another state."}, "notes": ["The moments are spins alone, and a site's is that within a sphere whose radius is about 0.4 of its atom's shortest bond.", "A label such as Hf1 counts that element's sites, in the structure's order.", "The values with spin–orbit coupling rest on a further run, with no atom moved and the spins started along c. All the others leave it out.", "The polarisation is averaged over about 0.1 eV.", "Moments that are too large can reverse the polarisation's sign, as they do in iron.", "r²SCAN puts the magnetic metals Cr, Fe and Co too low in energy beside many of their compounds, so one that has been made can seem unstable, most of all where that element is among its competing phases.", "In our tests r²SCAN made most magnetic metals' net moments too large, a few by over half. A weak moment can be several times too large, and even a large one may not be real."], "caution": "Some of these results are doubtful; see the notes after them.", "structure": {"cell": {"a": 3.325, "b": 19.065, "c": 4.145}, "sites": [["Hf", "4c", 0, 0.0589, 0.25], ["Hf", "4c", 0, 0.6988, 0.25], ["Fe", "4c", 0, 0.4385, 0.25], ["Si", "4c", 0, 0.8447, 0.25]], "relaxed_in": "r²SCAN", "starting_structure": "a calculated one from the Alexandria database"}, "values": {"magnetic_order": "ferromagnetic", "kind_of_order_is_decided_in_this_method": false, "net_moment_μB_per_formula_unit": 0.67, "magnetisation_T": 0.12, "site_moments_μB": {"Hf1": -0.23, "Hf2": -0.09, "Fe": 1.4}, "spin_polarisation_at_fermi_level_percent": 6, "with_spin_orbit": {"sizes_of_spin_moments_μB": {"Hf": {"from": 0.09, "to": 0.23}, "Fe": 1.42}, "net_spin_moment_μB_per_formula_unit": 0.7}, "without_it_on_the_same_k_points": {"sizes_of_spin_moments_μB": {"Hf": {"from": 0.09, "to": 0.23}, "Fe": 1.42}, "net_spin_moment_μB_per_formula_unit": 0.7}, "list_of_orders": [{"order": "spins opposed in none of the Fe–Fe pairs at 3.13 Å, none at 3.32 Å and all at 7.66 Å", "energy_meV_per_magnetic_atom": -1.7}, {"order": "parallel spins", "energy_meV_per_magnetic_atom": 0}, {"order": "spins opposed in half of the Fe–Fe pairs at 3.13 Å, none at 3.32 Å and half at 7.66 Å", "energy_meV_per_magnetic_atom": 3.8}, {"order": "spins opposed in all of the Fe–Fe pairs at 3.13 Å, none at 3.32 Å and all at 7.66 Å", "energy_meV_per_magnetic_atom": 22}]}, "ground_state": {"method": "r²SCAN", "program": "dft", "energy_above_hull_meV_per_atom": 127}, "notes_on_the_results": {"notes": ["By their coarse meshes of k-points, the list's energies can be several meV off.", "The magnetic order is undecided, since the lowest states are too close to rank with confidence. One of them has opposed spins and no net moment, and the values are for another.", "This is the lowest state found from 15 collinear starts. The list's distances and energies, per Fe, are from rougher runs with fewer k-points, on the structure relaxed from parallel spins. With the two compared states relaxed and with the full k-points, the best other state lies 0.2 meV per Fe higher. The list leaves out further states, from +23 up."]}}